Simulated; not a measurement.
{"formula": "LuY3O6", "space_group": "C2", "property": "point defect", "of": {"defect": "interstitial Y"}, "method": {"name": "HSE06 supercell at one k-point, with the atoms held where r²SCAN left them after a search in PBEsol, and corrected for its size", "program": "VASP 6.6.1, with our DFT code for the band gap and the permittivities, and pydefect 0.10.1 for the correction"}, "notes": ["Charges from +3 to −3 were calculated, in a supercell of 80 atoms whose images lie 10.5 Å apart. There, at one mean-value k-point, away from Γ, VASP relaxed 21 defect structures with PBEsol, and then, with r²SCAN, the best at each charge that the defect held. A relaxation stops, often at its first step in the second functional, once it is predicted to gain under 4 meV more in the first or 8 meV in the second, and that gain is counted. One that runs out of steps may have up to 50 meV left. The size correction (after Kumagai and Oba) uses a static permittivity of 12.7 to 12.9 by axis.", "VASP then ran HSE06 on six of the defect's structures and on the perfect cell, with the atoms held. Those are the states that were stable in r²SCAN or might become so, and the hybrid hasn't tested any other charge. The valence-band top is the perfect cell's highest level, moved by r²SCAN's step from its k-point to the true top, and the gap of 5.6 eV is HSE06's by our DFT code.", "Each charge's spin was chosen at a k-point that splits degenerate levels, and in PBEsol unless another came close there, so a higher one may be the true one. Only its likeliest places were calculated, so a lower one may have been missed. Only the nearest neighbours are listed, so longer bonds may be left out.", "The remaining notes are on the crystal's structure and ground state.", "The gap in r²SCAN is typically 20 to 30% too narrow, by our tests."], "caution": "Some of these results are doubtful; see the notes after them.", "values": {"host_band_gap_eV": 5.59, "stable_charges": [3, 2, 0, -1, -2], "further_charges_may_be_stable": true, "transition_levels": [{"charges": "+3/+2", "above_valence_band_eV": 3.95, "below_conduction_band_eV": 1.64}, {"charges": "+2/0", "above_valence_band_eV": 4.53, "below_conduction_band_eV": 1.07}, {"charges": "0/-1", "above_valence_band_eV": 5.11, "below_conduction_band_eV": 0.48}, {"charges": "-1/-2", "above_valence_band_eV": 5.15, "below_conduction_band_eV": 0.44}]}, "structure": {"cell": {"a": 14.913, "b": 10.548, "c": 10.543, "beta": 134.99}, "sites": [["Lu", "2a", 0, 0, 0], ["Lu", "2a", 0, 0.498, 0], ["Lu", "4c", 0.249, 0.2819, 0.2166], ["Y", "2b", 0, 0.0636, 0.5], ["Y", "2b", 0, 0.5656, 0.5], ["Y", "4c", 0.0009, 0.2808, 0.2478], ["Y", "4c", 0.0005, 0.7827, 0.7504], ["Y", "4c", 0.2174, 0.5319, 0.4671], ["Y", "4c", 0.2187, 0.0319, 0.969], ["Y", "4c", 0.249, 0.7819, 0.2809], ["O", "4c", 0.0959, 0.6501, 0.2038], ["O", "4c", 0.0981, 0.4119, 0.4879], ["O", "4c", 0.0995, 0.1517, 0.995], ["O", "4c", 0.1017, 0.9104, 0.7087], ["O", "4c", 0.128, 0.9249, 0.2778], ["O", "4c", 0.1285, 0.423, 0.9793], ["O", "4c", 0.1301, 0.1409, 0.4787], ["O", "4c", 0.1305, 0.6427, 0.7814], ["O", "4c", 0.1395, 0.8818, 0.0202], ["O", "4c", 0.1409, 0.1842, 0.7626], ["O", "4c", 0.1417, 0.3798, 0.2587], ["O", "4c", 0.1432, 0.6863, 0.5239]], "relaxed_in": "r²SCAN", "starting_structure": "a guess, made by putting other elements into another crystal's structure, and relaxing or resizing it with learned potentials"}, "ground_state": {"method": "r²SCAN", "program": "our DFT code", "energy_above_hull_meV_per_atom": 2, "magnetic_order": "none"}, "notes_on_the_results": {"notes": ["As the Fermi level rises through the gap, the defect's charge goes from +3 to +2, then 0, then −1, then −2. (+3/+2) lies 3.95 eV above the valence-band top and 1.64 eV below the conduction-band bottom. (+2/0) lies 4.53 eV above the valence-band top and 1.07 eV below the conduction-band bottom. It takes more than one electron at once, but there the charge +1 lies 0.03 eV higher, so near that a negative U isn't shown. (0/−1) lies 5.11 eV above the valence-band top and 0.48 eV below the conduction-band bottom. (−1/−2) lies 5.15 eV above the valence-band top and 0.44 eV below the conduction-band bottom.", "Counting from the valence-band top, the study from r²SCAN's energies, in the same gap, has (+3/+2) at 3.91 eV; (+2/0) at 4.47 eV; (0/−1) at 5.06 eV; (−1/−2) at 5.13 eV.", "At a charge of +3, it has 6 O at 2.19 to 2.35 Å. At a charge of +2, with one unpaired electron and 74% of the atoms' spin on two Y, it has 6 O at 2.20 to 2.41 Å, and one Y atom has moved 0.7 Å away from it. At a charge of 0, with one unpaired electron and 45% of the atoms' spin on three Y, it has 6 O at 2.20 to 2.34 Å. At a charge of −1, with two unpaired electrons and 52% of the atoms' spin on four Y, it has 6 O at 2.20 to 2.36 Å, and one Y atom has moved 0.7 Å away from it. At a charge of −2, with three unpaired electrons and 51% of the atoms' spin on five Y and one Lu, it has 6 O at 2.22 to 2.31 Å.", "In r²SCAN another spin lay about as low at a charge of −1. The hybrid wasn't run with that spin, so such a charge may be more stable than it seems here.", "The charge −1 is stable by only 0.02 eV, which is within this method's error, so it may not be stable at all. In the study in r²SCAN, the last electron at a charge of −1 and −2 is bound hardly more deeply, if at all, than one that traps itself in the perfect crystal, which gains perhaps 0.42 eV with its self-interaction avoided. So it may belong or pass to the host, and those charges may not be stable. HSE06 often makes so wide a gap too narrow, by a few tenths of an eV or, in the widest, by over 2 eV, so levels may lie further from one edge or both than is given, and one just inside the true gap may be missed."], "on_the_method": {"known_error": "This sort of defect wasn't checked systematically, but donors' levels deeper than 0.1 eV were 0.3 eV from measured ones on average, and anion vacancies' 0.5 eV."}}, "run_times": {"this_property": ["Our DFT code, r²SCAN single point (40 atoms, 24 k-points): 16 s on 16 vCPUs (AMD EPYC).", "Our DFT code, HSE06 single point with band energies (40 atoms, 2×2×2 k-mesh, bands at 2 k-points): 5.1 min on 16 vCPUs (AMD EPYC).", "Our DFT code, r²SCAN single point with band energies (40 atoms, 32 k-points, bands at 4 k-points): 25 s on 16 vCPUs (AMD EPYC).", "Our DFT code, r²SCAN DFPT Γ-point phonons, permittivity and Born charges with their ground state (40 atoms, 24 k-points, further k-points of its own for the field's response): 5.0 min on 16 vCPUs (AMD EPYC).", "pydefect, finite-size charge corrections, 31 runs: 2 to 3 s each on 4 vCPUs, summing to 68 s.", "Its runs, timed or not, include those on the perfect crystal, and the semilocal search for the defect's structures."]}}